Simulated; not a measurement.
{"formula": "Ca3RuN3", "space_group": "P6_3/m", "property": "electric field gradients and quadrupole couplings", "method": {"name": "r²SCAN", "program": "dft", "known_error": "In our tests on 74 crystals, none a known magnet or with a U, 83 quadrupole couplings lay typically 10% from the measured ones, but small ones can be far off, and in four salts with nearly degenerate d orbitals Fe's Mössbauer splittings were mostly 1.6 to 3 times too large."}, "notes": ["The gradients are for atoms at rest. Vzz is the tensor's principal value of largest size. A coupling is the size of eQVzz/h, for the isotope's tabulated quadrupole moment Q (Stone, IAEA, INDC(NDS)-0833, 2021).", "The remaining notes are on the crystal's structure and ground state.", "r²SCAN can give a metal moments that are too large, or that the real one lacks, and can choose the wrong order."], "caution": "Some of these results are doubtful; see the notes after them.", "structure": {"cell": {"a": 7.323, "c": 4.96}, "sites": [["Ca", "6h", 0.36, 0.097, 0.25], ["Ru", "2c", "1/3", "2/3", 0.25], ["N", "6h", 0.104, 0.7126, 0.25]], "relaxed_in": "r²SCAN", "starting_structure": "a calculated one, made by putting other elements into a structure from the Materials Project or the Crystallography Open Database and relaxing it with the learned potential PET-OMat"}, "values": {"sites": {"Ca": {"Vzz_1e21_V_per_m2": 5.09, "asymmetry": 0.31, "isotope": "43Ca", "quadrupole_coupling_size_MHz": 5.02, "highest_NQR_line_MHz": 1.07}, "Ru": {"Vzz_1e21_V_per_m2": 3.97, "asymmetry": 0.4, "isotope": "101Ru", "quadrupole_coupling_size_MHz": 44.2, "highest_NQR_line_MHz": 12.9}, "N": {"Vzz_1e21_V_per_m2": -2.93, "asymmetry": 0.49, "isotope": "14N", "quadrupole_coupling_size_MHz": 1.45, "highest_NQR_line_MHz": 1.26}}}, "ground_state": {"method": "r²SCAN", "program": "dft", "energy_above_hull_meV_per_atom": 63, "magnetic_order": "antiferromagnetic"}, "notes_on_the_results": {"notes": ["By Löwdin's projections, N's p orbital along the axis of Vzz holds 1.50 electrons, and the two across it 1.36 each on average. These counts move charge from anions to cations, so they compare only between sites with like neighbours, and to about 0.03 electron. In our tests an imbalance of under 0.2 electron followed the gradient poorly.", "At Ca and Ru, a coarser mesh of k-points may change the gradient by up to a quarter, or by 0.04 × 10²¹ V/m² where it is small.", "The gradients are those of the magnetic state, whose order, uneven filling of the orbitals or slight distortion can give a site a gradient or an asymmetry that the structure's symmetry forbids. Where it makes a site's atoms differ, the largest is given. Vzz runs from −2.93 to +1.06 at N and from +4.38 to +5.09 at Ca. An NQR line leaves out the hyperfine field of that order, which would split it.", "The remaining notes are on the crystal's structure and ground state.", "The crystal lies 63 meV per atom above another structure of this formula, one from Alexandria in space group Cmcm.", "In its magnetic order, a distortion strains the crystal by up to 0.4% and shifts atoms by up to 0.07 Å, which is averaged out in the structure that is given.", "The ground state leaves out spin–orbit coupling, which is strong on Ru, and can change or remove the moments, and with them the order and any gap."]}, "run_times": {"this_property": ["r²SCAN single point with electric field gradients, 2 runs (28 atoms, spin-polarised): 73 s (126 k-points) and 93 s (210 k-points) on 16 vCPUs (AMD EPYC).", "r²SCAN single point (28 atoms, 192 k-points, spin-polarised): 2.3 min on 16 vCPUs (AMD EPYC).", "Together these used 81 vCPU-minutes."]}}